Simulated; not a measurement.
{"series": "On fluorinated α-Al₂O₃(0001), with 15.3 F per nm², BCl₃ hands one Cl after another to one Al atom", "what_changes": "the number that the atom has already", "about": "These values are gathered from the members' own records, and the series may have further members that aren't given here. A pair of members is compared in the methods that have both. The methods disagree on it if two put it in opposite orders, each by more than any stated margin, and it's otherwise too close to tell if one is within that margin. Signs are counted likewise. A percentage is null where the mean size is within the margin. Agreement between methods doesn't show that they're right.", "quantities": [{"quantity": "the adsorption energy, in eV", "methods_and_checks": ["A model of a step in thermal atomic layer etching. Materials and reagents are varied systematically, so this pair needn't be a known or workable etch. A star marks what is bound to the surface. Each gas is the one written molecule, though some would condense or form dimers, as those of Al and Ga do strongly. Plane-wave PAW DFT on slabs in the DFT code, with no zero-point terms. A learned potential proposed the structures, r²SCAN+rVV10 converged them, and any other method is a single point on those. This sort missed our check against the temperatures at which chlorosilanes begin to exchange Cl for F on fluoride powders, which tests only an order. Over 14 cases, the path's highest point over the free reagent in r²SCAN+rVV10 put 16 of 22 like pairs (73%) in the measured order, where the mark was 75% and chance gives 50%. No other reagent or sort of surface was tested. Si(CH₃)₄, which doesn't react, lay above SiCl₄ on 5 of the 5 fluorides that have both values, where the mark was 5 of 6. No single step's measured barrier was found. RPBE has no dispersion term, so can put a state that dispersion binds, as it does a large adsorbed molecule, far too high. The methods' agreement is therefore also counted without it. A search with twice the effort and another seed led DFT to a highest saddle or a product over 0.1 eV lower in 8 of 28 repeated cases (by up to 1.19 eV), and to another sort of outcome in 3. On bare oxides alone, it found a lower one in 4 of 7. "], "members": [{"member": "0", "note": "F* + BCl₃ → Cl* + BFCl₂. Its own record lists a doubt.", "r²SCAN+rVV10": -0.3, "HSE06-D3(BJ)": -0.38, "rev-vdW-DF2": -0.26, "RPBE": 0.18, "ωB97M-V": -0.32}, {"member": "1", "note": "F* + BCl₃ → Cl* + BFCl₂. Its own record lists a doubt.", "r²SCAN+rVV10": -0.33, "HSE06-D3(BJ)": -0.41, "rev-vdW-DF2": -0.28, "RPBE": 0.2, "ωB97M-V": -0.36}, {"member": "2", "note": "F* + BCl₃ → Cl* + BFCl₂. The forms with several ligands are from one search alone. Its own record lists a doubt.", "r²SCAN+rVV10": -0.33, "HSE06-D3(BJ)": -0.42, "rev-vdW-DF2": -0.29, "RPBE": 0.2, "ωB97M-V": -0.36}], "agreement": {"margin": 0.03, "all methods but RPBE": {"on_each_member's_sign": {"agree": 3, "disagree": 0}, "on_each_pair's_order": {"agree": 0, "disagree": 0, "too_close_to_tell": 3}}, "all methods": {"on_each_member's_sign": {"agree": 0, "disagree": 3}, "on_each_pair's_order": {"agree": 0, "disagree": 0, "too_close_to_tell": 3}}, "HSE06-D3(BJ) against r²SCAN+rVV10": {"on_each_member's_sign": {"agree": 3, "disagree": 0}, "on_each_pair's_order": {"agree": 0, "disagree": 0, "too_close_to_tell": 3}, "mean_difference": -0.0833, "mean_absolute_difference_as_percent_of_the_mean_size": 26.0, "mean_absolute_difference_in_changes_between_members_as_percent_of_their_mean_size": null}, "rev-vdW-DF2 against r²SCAN+rVV10": {"on_each_member's_sign": {"agree": 3, "disagree": 0}, "on_each_pair's_order": {"agree": 0, "disagree": 0, "too_close_to_tell": 3}, "mean_difference": 0.0433, "mean_absolute_difference_as_percent_of_the_mean_size": 13.5, "mean_absolute_difference_in_changes_between_members_as_percent_of_their_mean_size": null}, "ωB97M-V against r²SCAN+rVV10": {"on_each_member's_sign": {"agree": 3, "disagree": 0}, "on_each_pair's_order": {"agree": 0, "disagree": 0, "too_close_to_tell": 3}, "mean_difference": -0.0267, "mean_absolute_difference_as_percent_of_the_mean_size": 8.3, "mean_absolute_difference_in_changes_between_members_as_percent_of_their_mean_size": null}, "RPBE against r²SCAN+rVV10": {"on_each_member's_sign": {"agree": 0, "disagree": 3}, "on_each_pair's_order": {"agree": 0, "disagree": 0, "too_close_to_tell": 3}, "mean_difference": 0.513, "mean_absolute_difference_as_percent_of_the_mean_size": 160.4, "mean_absolute_difference_in_changes_between_members_as_percent_of_their_mean_size": null}}}, {"quantity": "the reaction energy, in eV", "methods_and_checks": ["A model of a step in thermal atomic layer etching. Materials and reagents are varied systematically, so this pair needn't be a known or workable etch. A star marks what is bound to the surface. Each gas is the one written molecule, though some would condense or form dimers, as those of Al and Ga do strongly. Plane-wave PAW DFT on slabs in the DFT code, with no zero-point terms. A learned potential proposed the structures, r²SCAN+rVV10 converged them, and any other method is a single point on those. This sort missed our check against the temperatures at which chlorosilanes begin to exchange Cl for F on fluoride powders, which tests only an order. Over 14 cases, the path's highest point over the free reagent in r²SCAN+rVV10 put 16 of 22 like pairs (73%) in the measured order, where the mark was 75% and chance gives 50%. No other reagent or sort of surface was tested. Si(CH₃)₄, which doesn't react, lay above SiCl₄ on 5 of the 5 fluorides that have both values, where the mark was 5 of 6. No single step's measured barrier was found. RPBE has no dispersion term, so can put a state that dispersion binds, as it does a large adsorbed molecule, far too high. The methods' agreement is therefore also counted without it. A search with twice the effort and another seed led DFT to a highest saddle or a product over 0.1 eV lower in 8 of 28 repeated cases (by up to 1.19 eV), and to another sort of outcome in 3. On bare oxides alone, it found a lower one in 4 of 7. "], "members": [{"member": "0", "note": "F* + BCl₃ → Cl* + BFCl₂. The surface after is in the lowest form that was found with the ligand on that atom, and not the path's own. Its own record lists a doubt.", "r²SCAN+rVV10": 0.54, "rev-vdW-DF2": 0.55, "RPBE": 0.76, "HSE06-D3(BJ)": 0.41, "ωB97M-V": 0.45}, {"member": "1", "note": "F* + BCl₃ → Cl* + BFCl₂. The forms with several ligands are from one search alone. The surface after is in the lowest form that was found with the ligand on that atom, and not the path's own. Its own record lists a doubt.", "r²SCAN+rVV10": 0.73, "rev-vdW-DF2": 0.72, "RPBE": 0.96, "HSE06-D3(BJ)": 0.58, "ωB97M-V": 0.63}, {"member": "2", "note": "F* + BCl₃ → Cl* + BFCl₂. The forms with several ligands are from one search alone. The surface after is in the lowest form that was found with the ligand on that atom, and not the path's own. r²SCAN+rVV10 chose that product, and in RPBE the path's own is lower. Its own record lists a doubt.", "r²SCAN+rVV10": 0.83, "rev-vdW-DF2": 0.8, "RPBE": 1.05, "HSE06-D3(BJ)": 0.66, "ωB97M-V": 0.72}], "agreement": {"margin": 0.03, "all methods but RPBE": {"on_each_member's_sign": {"agree": 3, "disagree": 0}, "on_each_pair's_order": {"agree": 3, "disagree": 0}}, "all methods": {"on_each_member's_sign": {"agree": 3, "disagree": 0}, "on_each_pair's_order": {"agree": 3, "disagree": 0}}, "rev-vdW-DF2 against r²SCAN+rVV10": {"on_each_member's_sign": {"agree": 3, "disagree": 0}, "on_each_pair's_order": {"agree": 3, "disagree": 0}, "mean_difference": -0.01, "mean_absolute_difference_as_percent_of_the_mean_size": 2.4, "mean_absolute_difference_in_changes_between_members_as_percent_of_their_mean_size": 13.8}, "HSE06-D3(BJ) against r²SCAN+rVV10": {"on_each_member's_sign": {"agree": 3, "disagree": 0}, "on_each_pair's_order": {"agree": 3, "disagree": 0}, "mean_difference": -0.15, "mean_absolute_difference_as_percent_of_the_mean_size": 21.4, "mean_absolute_difference_in_changes_between_members_as_percent_of_their_mean_size": 13.8}, "ωB97M-V against r²SCAN+rVV10": {"on_each_member's_sign": {"agree": 3, "disagree": 0}, "on_each_pair's_order": {"agree": 3, "disagree": 0}, "mean_difference": -0.1, "mean_absolute_difference_as_percent_of_the_mean_size": 14.3, "mean_absolute_difference_in_changes_between_members_as_percent_of_their_mean_size": 6.9}, "RPBE against r²SCAN+rVV10": {"on_each_member's_sign": {"agree": 3, "disagree": 0}, "on_each_pair's_order": {"agree": 3, "disagree": 0}, "mean_difference": 0.223, "mean_absolute_difference_as_percent_of_the_mean_size": 31.9, "mean_absolute_difference_in_changes_between_members_as_percent_of_their_mean_size": 3.4}}}]}